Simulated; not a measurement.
{"series": "Fluorite oxides with 2 Nd on cation sites and 1 anion vacancy, in a cell of 32 formula units, as a (111) film at 0% strain", "what_changes": "the host", "about": "These values are gathered from the members' own records, and the series may have further members that aren't given here. A pair of members is compared in the methods that have both. The methods disagree on it if two put it in opposite orders, each by more than any stated margin, and it's otherwise too close to tell if one is within that margin. Signs are counted likewise. A percentage is null where the mean size is within the margin. Agreement between methods doesn't show that they're right.", "quantities": [{"quantity": "the tetragonal (P4₂/nmc) phase's energy over that of the polar phase in the film's named orientation, in meV per formula unit", "methods_and_checks": ["DFT, from structures that the learned potential PET-MAD proposed. Each semilocal functional has its own relaxations, and any other method is a single point on those of r²SCAN+rVV10. A film is a bulk cell, strained from its own composition's stress-free polar phase. This phase takes its lowest orientation on that plane in r²SCAN+rVV10, while the polar one that it's set against isn't turned. The other methods mostly keep that orientation, which needn't be their lowest. The nearest checks against measurements follow, for r²SCAN+rVV10. The tetragonal phase's energy over the monoclinic's at 0 K, against the heats of that change in hot HfO2 and ZrO2: 28% too high on 2 values (mark 30%); the change is 98% off. This missed our marks. Whether the dopants with which one lab found a high remanent polarisation (Y, La, Sr, Ba, Nd, Sm and Er) favour polar over monoclinic HfO2, at 6.25%, more than those with a low one (Al, Ga, In, Mg, Co and Ni): 42 of 42 pairs go the right way. This met our marks. The order within either group wasn't tested. Which way HfO2's phases move with more Y, Sr, Ba, Mg or Ce, against experiment: 5 of 6 go the right way. This met our marks. The wrong one is Mg's."], "members": [{"member": "HfO2", "note": "Its own record lists a doubt. The cell that is listed as tetragonal is so only on average. It has distorted with the cell's own period, and only 34% of the Hf and Zr that could have eight bonds keep them. An undistorted tetragonal phase would lie higher.", "r²SCAN+rVV10": 31.2, "r²SCAN": 32.0, "PBEsol": 26.7, "LDA": 20.5, "HSE06": 26.8}, {"member": "ZrO2", "note": "Its own record lists a doubt. The cell that is listed as tetragonal is so only on average. It has distorted with the cell's own period, and only 69% of the Hf and Zr that could have eight bonds keep them. An undistorted tetragonal phase would lie higher.", "r²SCAN+rVV10": 0.0, "r²SCAN": 3.7, "PBEsol": -1.5, "LDA": -18.0, "HSE06": 2.6}], "agreement": {"margin": 2.0, "all methods": {"on_each_member's_sign": {"agree": 1, "disagree": 1}, "on_each_pair's_order": {"agree": 1, "disagree": 0}}, "r²SCAN against r²SCAN+rVV10": {"on_each_member's_sign": {"agree": 1, "disagree": 0, "too_close_to_tell": 1}, "on_each_pair's_order": {"agree": 1, "disagree": 0}, "mean_difference": 2.25, "mean_absolute_difference_as_percent_of_the_mean_size": 14.4, "mean_absolute_difference_in_changes_between_members_as_percent_of_their_mean_size": 9.3}, "PBEsol against r²SCAN+rVV10": {"on_each_member's_sign": {"agree": 1, "disagree": 0, "too_close_to_tell": 1}, "on_each_pair's_order": {"agree": 1, "disagree": 0}, "mean_difference": -3.0, "mean_absolute_difference_as_percent_of_the_mean_size": 19.2, "mean_absolute_difference_in_changes_between_members_as_percent_of_their_mean_size": 9.6}, "LDA against r²SCAN+rVV10": {"on_each_member's_sign": {"agree": 1, "disagree": 0, "too_close_to_tell": 1}, "on_each_pair's_order": {"agree": 1, "disagree": 0}, "mean_difference": -14.3, "mean_absolute_difference_as_percent_of_the_mean_size": 92.0, "mean_absolute_difference_in_changes_between_members_as_percent_of_their_mean_size": 23.4}, "HSE06 against r²SCAN+rVV10": {"on_each_member's_sign": {"agree": 1, "disagree": 0, "too_close_to_tell": 1}, "on_each_pair's_order": {"agree": 1, "disagree": 0}, "mean_difference": -0.9, "mean_absolute_difference_as_percent_of_the_mean_size": 22.4, "mean_absolute_difference_in_changes_between_members_as_percent_of_their_mean_size": 22.4}}}, {"quantity": "the best-oriented polar phase's energy over that of the polar phase in the film's named orientation, in meV per formula unit", "methods_and_checks": ["DFT, from structures that the learned potential PET-MAD proposed. Each semilocal functional has its own relaxations, and any other method is a single point on those of r²SCAN+rVV10. A film is a bulk cell, strained from its own composition's stress-free polar phase. This phase takes its lowest orientation on that plane in r²SCAN+rVV10, while the polar one that it's set against isn't turned. The other methods mostly keep that orientation, which needn't be their lowest. The nearest checks against measurements follow, for r²SCAN+rVV10. The tetragonal phase's energy over the monoclinic's at 0 K, against the heats of that change in hot HfO2 and ZrO2: 28% too high on 2 values (mark 30%); the change is 98% off. This missed our marks. Whether the dopants with which one lab found a high remanent polarisation (Y, La, Sr, Ba, Nd, Sm and Er) favour polar over monoclinic HfO2, at 6.25%, more than those with a low one (Al, Ga, In, Mg, Co and Ni): 42 of 42 pairs go the right way. This met our marks. The order within either group wasn't tested. Which way HfO2's phases move with more Y, Sr, Ba, Mg or Ce, against experiment: 5 of 6 go the right way. This met our marks. The wrong one is Mg's."], "members": [{"member": "HfO2", "r²SCAN+rVV10": 0.0, "r²SCAN": 0.0, "PBEsol": 0.0, "LDA": 0.0, "HSE06": 0.0}, {"member": "ZrO2", "r²SCAN+rVV10": 0.0, "r²SCAN": 0.0, "PBEsol": 0.0, "LDA": 0.0, "HSE06": 0.0}], "agreement": {"margin": 2.0, "all methods": {"on_each_member's_sign": {"agree": 0, "disagree": 0, "too_close_to_tell": 2}, "on_each_pair's_order": {"agree": 0, "disagree": 0, "too_close_to_tell": 1}}, "r²SCAN against r²SCAN+rVV10": {"on_each_member's_sign": {"agree": 0, "disagree": 0, "too_close_to_tell": 2}, "on_each_pair's_order": {"agree": 0, "disagree": 0, "too_close_to_tell": 1}, "mean_difference": 0.0, "mean_absolute_difference_as_percent_of_the_mean_size": null, "mean_absolute_difference_in_changes_between_members_as_percent_of_their_mean_size": null}, "PBEsol against r²SCAN+rVV10": {"on_each_member's_sign": {"agree": 0, "disagree": 0, "too_close_to_tell": 2}, "on_each_pair's_order": {"agree": 0, "disagree": 0, "too_close_to_tell": 1}, "mean_difference": 0.0, "mean_absolute_difference_as_percent_of_the_mean_size": null, "mean_absolute_difference_in_changes_between_members_as_percent_of_their_mean_size": null}, "LDA against r²SCAN+rVV10": {"on_each_member's_sign": {"agree": 0, "disagree": 0, "too_close_to_tell": 2}, "on_each_pair's_order": {"agree": 0, "disagree": 0, "too_close_to_tell": 1}, "mean_difference": 0.0, "mean_absolute_difference_as_percent_of_the_mean_size": null, "mean_absolute_difference_in_changes_between_members_as_percent_of_their_mean_size": null}, "HSE06 against r²SCAN+rVV10": {"on_each_member's_sign": {"agree": 0, "disagree": 0, "too_close_to_tell": 2}, "on_each_pair's_order": {"agree": 0, "disagree": 0, "too_close_to_tell": 1}, "mean_difference": 0.0, "mean_absolute_difference_as_percent_of_the_mean_size": null, "mean_absolute_difference_in_changes_between_members_as_percent_of_their_mean_size": null}}}, {"quantity": "the polar phase's gap, in eV", "methods_and_checks": ["DFT, from structures that the learned potential PET-MAD proposed. Each semilocal functional has its own relaxations, and any other method is a single point on those of r²SCAN+rVV10. A film is a bulk cell, strained from its own composition's stress-free polar phase. The gap counts a defect's level. The nearest checks against measurements follow. The HSE06 gap, against a film of Hf0.5Zr0.5O2: 6% too high on 1 value (mark 10%). This met our marks."], "members": [{"member": "HfO2", "r²SCAN+rVV10": 3.86, "r²SCAN": 3.92, "PBEsol": 3.41, "LDA": 3.37, "HSE06": 4.94}, {"member": "ZrO2", "r²SCAN+rVV10": 3.75, "r²SCAN": 3.8, "PBEsol": 3.33, "LDA": 3.3, "HSE06": 4.82}], "agreement": {"margin": 0.03, "all methods": {"on_each_member's_sign": {"agree": 2, "disagree": 0}, "on_each_pair's_order": {"agree": 1, "disagree": 0}}, "r²SCAN against r²SCAN+rVV10": {"on_each_member's_sign": {"agree": 2, "disagree": 0}, "on_each_pair's_order": {"agree": 1, "disagree": 0}, "mean_difference": 0.055, "mean_absolute_difference_as_percent_of_the_mean_size": 1.4, "mean_absolute_difference_in_changes_between_members_as_percent_of_their_mean_size": 9.1}, "PBEsol against r²SCAN+rVV10": {"on_each_member's_sign": {"agree": 2, "disagree": 0}, "on_each_pair's_order": {"agree": 1, "disagree": 0}, "mean_difference": -0.435, "mean_absolute_difference_as_percent_of_the_mean_size": 11.4, "mean_absolute_difference_in_changes_between_members_as_percent_of_their_mean_size": 27.3}, "LDA against r²SCAN+rVV10": {"on_each_member's_sign": {"agree": 2, "disagree": 0}, "on_each_pair's_order": {"agree": 1, "disagree": 0}, "mean_difference": -0.47, "mean_absolute_difference_as_percent_of_the_mean_size": 12.4, "mean_absolute_difference_in_changes_between_members_as_percent_of_their_mean_size": 36.4}, "HSE06 against r²SCAN+rVV10": {"on_each_member's_sign": {"agree": 2, "disagree": 0}, "on_each_pair's_order": {"agree": 1, "disagree": 0}, "mean_difference": 1.08, "mean_absolute_difference_as_percent_of_the_mean_size": 28.3, "mean_absolute_difference_in_changes_between_members_as_percent_of_their_mean_size": 9.1}}}, {"quantity": "the barrier to uniform reversal by the tetragonal structure, in meV per formula unit", "methods_and_checks": ["DFT, from structures that the learned potential PET-MAD proposed. Each semilocal functional has its own relaxations, and any other method is a single point on those of r²SCAN+rVV10. A film is a bulk cell, strained from its own composition's stress-free polar phase. A barrier is its top over the starting state, so it leaves out the larger climb from any lower structure on the way. Barriers have no measured values. The nearest checks against measurements follow, for r²SCAN+rVV10. The steepest slope of a uniform reversal's energy against its polarisation, on the route where it's least, against the coercive fields along c of (111) HfO2 films with Ce, Y or Zr: 7.7 times as large on 5 values (mark 50%). This missed our marks. Films switch by nuclei and moving walls."], "members": [{"member": "HfO2", "r²SCAN+rVV10": 67.8, "r²SCAN": 65.0, "PBEsol": 60.5, "LDA": 60.6, "HSE06": 61.1}, {"member": "ZrO2", "r²SCAN+rVV10": 41.9, "r²SCAN": 39.9, "PBEsol": 37.8, "LDA": 39.4, "HSE06": 37.7}], "agreement": {"margin": 2.0, "all methods": {"on_each_member's_sign": {"agree": 2, "disagree": 0}, "on_each_pair's_order": {"agree": 1, "disagree": 0}}, "r²SCAN against r²SCAN+rVV10": {"on_each_member's_sign": {"agree": 2, "disagree": 0}, "on_each_pair's_order": {"agree": 1, "disagree": 0}, "mean_difference": -2.4, "mean_absolute_difference_as_percent_of_the_mean_size": 4.4, "mean_absolute_difference_in_changes_between_members_as_percent_of_their_mean_size": 3.1}, "PBEsol against r²SCAN+rVV10": {"on_each_member's_sign": {"agree": 2, "disagree": 0}, "on_each_pair's_order": {"agree": 1, "disagree": 0}, "mean_difference": -5.7, "mean_absolute_difference_as_percent_of_the_mean_size": 10.4, "mean_absolute_difference_in_changes_between_members_as_percent_of_their_mean_size": 12.4}, "LDA against r²SCAN+rVV10": {"on_each_member's_sign": {"agree": 2, "disagree": 0}, "on_each_pair's_order": {"agree": 1, "disagree": 0}, "mean_difference": -4.85, "mean_absolute_difference_as_percent_of_the_mean_size": 8.8, "mean_absolute_difference_in_changes_between_members_as_percent_of_their_mean_size": 18.1}, "HSE06 against r²SCAN+rVV10": {"on_each_member's_sign": {"agree": 2, "disagree": 0}, "on_each_pair's_order": {"agree": 1, "disagree": 0}, "mean_difference": -5.45, "mean_absolute_difference_as_percent_of_the_mean_size": 9.9, "mean_absolute_difference_in_changes_between_members_as_percent_of_their_mean_size": 9.7}}}, {"quantity": "the barrier to uniform reversal across the cation planes, in meV per formula unit", "methods_and_checks": ["DFT, from structures that the learned potential PET-MAD proposed. Each semilocal functional has its own relaxations, and any other method is a single point on those of r²SCAN+rVV10. A film is a bulk cell, strained from its own composition's stress-free polar phase. A barrier is its top over the starting state, so it leaves out the larger climb from any lower structure on the way. Barriers have no measured values. The nearest checks against measurements follow, for r²SCAN+rVV10. The steepest slope of a uniform reversal's energy against its polarisation, on the route where it's least, against the coercive fields along c of (111) HfO2 films with Ce, Y or Zr: 7.7 times as large on 5 values (mark 50%). This missed our marks. Films switch by nuclei and moving walls."], "members": [{"member": "HfO2", "r²SCAN+rVV10": 155.1, "r²SCAN": 166.1, "PBEsol": 154.7, "LDA": 153.3, "HSE06": 180.1}, {"member": "ZrO2", "r²SCAN+rVV10": 126.1, "r²SCAN": 136.7, "PBEsol": 128.4, "LDA": 127.8, "HSE06": 154.7}], "agreement": {"margin": 2.0, "all methods": {"on_each_member's_sign": {"agree": 2, "disagree": 0}, "on_each_pair's_order": {"agree": 1, "disagree": 0}}, "r²SCAN against r²SCAN+rVV10": {"on_each_member's_sign": {"agree": 2, "disagree": 0}, "on_each_pair's_order": {"agree": 1, "disagree": 0}, "mean_difference": 10.8, "mean_absolute_difference_as_percent_of_the_mean_size": 7.7, "mean_absolute_difference_in_changes_between_members_as_percent_of_their_mean_size": 1.4}, "PBEsol against r²SCAN+rVV10": {"on_each_member's_sign": {"agree": 2, "disagree": 0}, "on_each_pair's_order": {"agree": 1, "disagree": 0}, "mean_difference": 0.95, "mean_absolute_difference_as_percent_of_the_mean_size": 1.0, "mean_absolute_difference_in_changes_between_members_as_percent_of_their_mean_size": 9.3}, "LDA against r²SCAN+rVV10": {"on_each_member's_sign": {"agree": 2, "disagree": 0}, "on_each_pair's_order": {"agree": 1, "disagree": 0}, "mean_difference": -0.05, "mean_absolute_difference_as_percent_of_the_mean_size": 1.2, "mean_absolute_difference_in_changes_between_members_as_percent_of_their_mean_size": 12.1}, "HSE06 against r²SCAN+rVV10": {"on_each_member's_sign": {"agree": 2, "disagree": 0}, "on_each_pair's_order": {"agree": 1, "disagree": 0}, "mean_difference": 26.8, "mean_absolute_difference_as_percent_of_the_mean_size": 19.1, "mean_absolute_difference_in_changes_between_members_as_percent_of_their_mean_size": 12.4}}}, {"quantity": "the barrier on the lowest free path found, in meV per formula unit", "methods_and_checks": ["DFT, from structures that the learned potential PET-MAD proposed. Each semilocal functional has its own relaxations, and any other method is a single point on those of r²SCAN+rVV10. A film is a bulk cell, strained from its own composition's stress-free polar phase. A barrier is its top over the starting state, so it leaves out the larger climb from any lower structure on the way. On a free path the rows of atoms needn't reverse in step, so its barrier depends on the cell's size. The main method is r²SCAN+rVV10. The other methods have only the saddle that is highest in the main one. Barriers have no measured values. The nearest checks against measurements follow, for r²SCAN+rVV10. The steepest slope of a uniform reversal's energy against its polarisation, on the route where it's least, against the coercive fields along c of (111) HfO2 films with Ce, Y or Zr: 7.7 times as large on 5 values (mark 50%). This missed our marks. Films switch by nuclei and moving walls."], "members": [{"member": "HfO2", "r²SCAN+rVV10": 47.5, "r²SCAN": 53.1, "PBEsol": 47.9, "LDA": 46.3, "HSE06": 57.6}, {"member": "ZrO2", "r²SCAN+rVV10": 27.5, "r²SCAN": 26.4, "PBEsol": 25.6, "LDA": 22.5, "HSE06": 24.6}], "agreement": {"margin": 2.0, "all methods": {"on_each_member's_sign": {"agree": 2, "disagree": 0}, "on_each_pair's_order": {"agree": 1, "disagree": 0}}, "r²SCAN against r²SCAN+rVV10": {"on_each_member's_sign": {"agree": 2, "disagree": 0}, "on_each_pair's_order": {"agree": 1, "disagree": 0}, "mean_difference": 2.25, "mean_absolute_difference_as_percent_of_the_mean_size": 8.9, "mean_absolute_difference_in_changes_between_members_as_percent_of_their_mean_size": 33.5}, "PBEsol against r²SCAN+rVV10": {"on_each_member's_sign": {"agree": 2, "disagree": 0}, "on_each_pair's_order": {"agree": 1, "disagree": 0}, "mean_difference": -0.75, "mean_absolute_difference_as_percent_of_the_mean_size": 3.1, "mean_absolute_difference_in_changes_between_members_as_percent_of_their_mean_size": 11.5}, "LDA against r²SCAN+rVV10": {"on_each_member's_sign": {"agree": 2, "disagree": 0}, "on_each_pair's_order": {"agree": 1, "disagree": 0}, "mean_difference": -3.1, "mean_absolute_difference_as_percent_of_the_mean_size": 8.3, "mean_absolute_difference_in_changes_between_members_as_percent_of_their_mean_size": 19.0}, "HSE06 against r²SCAN+rVV10": {"on_each_member's_sign": {"agree": 2, "disagree": 0}, "on_each_pair's_order": {"agree": 1, "disagree": 0}, "mean_difference": 3.6, "mean_absolute_difference_as_percent_of_the_mean_size": 17.3, "mean_absolute_difference_in_changes_between_members_as_percent_of_their_mean_size": 65.0}}}, {"quantity": "the polarisation that reverses by the tetragonal structure, in μC/cm²", "methods_and_checks": ["DFT, from structures that the learned potential PET-MAD proposed. Each semilocal functional has its own relaxations, and any other method is a single point on those of r²SCAN+rVV10. A film is a bulk cell, strained from its own composition's stress-free polar phase. The nearest checks against measurements follow, for r²SCAN+rVV10. The polarisation by the tetragonal route, against spontaneous ones inferred from Y-doped HfO2 films: 12% off on 3 values (mark 20%). This met our marks. That polarisation, against √3 times the remanent one of (111) HfO2 films with Ce, Y or Zr: 2.1 times as large on 5 values (mark 20%); the changes are 46% off; 2 of 2 go the right way. This missed our marks. A remanent value counts only the part of a film that is polar and switches."], "members": [{"member": "HfO2", "r²SCAN+rVV10": 48.7, "r²SCAN": 46.7, "PBEsol": 48.8, "LDA": 51.1}, {"member": "ZrO2", "r²SCAN+rVV10": 47.0, "r²SCAN": 45.0, "PBEsol": 47.7, "LDA": 49.0}], "agreement": {"margin": 0.3, "all methods": {"on_each_member's_sign": {"agree": 2, "disagree": 0}, "on_each_pair's_order": {"agree": 1, "disagree": 0}}, "r²SCAN against r²SCAN+rVV10": {"on_each_member's_sign": {"agree": 2, "disagree": 0}, "on_each_pair's_order": {"agree": 1, "disagree": 0}, "mean_difference": -2.0, "mean_absolute_difference_as_percent_of_the_mean_size": 4.2, "mean_absolute_difference_in_changes_between_members_as_percent_of_their_mean_size": 0.0}, "PBEsol against r²SCAN+rVV10": {"on_each_member's_sign": {"agree": 2, "disagree": 0}, "on_each_pair's_order": {"agree": 1, "disagree": 0}, "mean_difference": 0.4, "mean_absolute_difference_as_percent_of_the_mean_size": 0.8, "mean_absolute_difference_in_changes_between_members_as_percent_of_their_mean_size": 35.3}, "LDA against r²SCAN+rVV10": {"on_each_member's_sign": {"agree": 2, "disagree": 0}, "on_each_pair's_order": {"agree": 1, "disagree": 0}, "mean_difference": 2.2, "mean_absolute_difference_as_percent_of_the_mean_size": 4.6, "mean_absolute_difference_in_changes_between_members_as_percent_of_their_mean_size": 23.5}}}, {"quantity": "the polarisation that reverses across the cation planes, in μC/cm²", "methods_and_checks": ["DFT, from structures that the learned potential PET-MAD proposed. Each semilocal functional has its own relaxations, and any other method is a single point on those of r²SCAN+rVV10. A film is a bulk cell, strained from its own composition's stress-free polar phase. The nearest checks against measurements follow, for r²SCAN+rVV10. The polarisation by the tetragonal route, against spontaneous ones inferred from Y-doped HfO2 films: 12% off on 3 values (mark 20%). This met our marks. That polarisation, against √3 times the remanent one of (111) HfO2 films with Ce, Y or Zr: 2.1 times as large on 5 values (mark 20%); the changes are 46% off; 2 of 2 go the right way. This missed our marks. A remanent value counts only the part of a film that is polar and switches."], "members": [{"member": "HfO2", "r²SCAN+rVV10": 66.5, "r²SCAN": 67.9, "PBEsol": 66.7, "LDA": 66.3}, {"member": "ZrO2", "r²SCAN+rVV10": 65.6, "r²SCAN": 67.3, "PBEsol": 66.0, "LDA": 66.0}], "agreement": {"margin": 0.3, "all methods": {"on_each_member's_sign": {"agree": 2, "disagree": 0}, "on_each_pair's_order": {"agree": 0, "disagree": 0, "too_close_to_tell": 1}}, "r²SCAN against r²SCAN+rVV10": {"on_each_member's_sign": {"agree": 2, "disagree": 0}, "on_each_pair's_order": {"agree": 1, "disagree": 0}, "mean_difference": 1.55, "mean_absolute_difference_as_percent_of_the_mean_size": 2.3, "mean_absolute_difference_in_changes_between_members_as_percent_of_their_mean_size": 33.3}, "PBEsol against r²SCAN+rVV10": {"on_each_member's_sign": {"agree": 2, "disagree": 0}, "on_each_pair's_order": {"agree": 1, "disagree": 0}, "mean_difference": 0.3, "mean_absolute_difference_as_percent_of_the_mean_size": 0.5, "mean_absolute_difference_in_changes_between_members_as_percent_of_their_mean_size": 22.2}, "LDA against r²SCAN+rVV10": {"on_each_member's_sign": {"agree": 2, "disagree": 0}, "on_each_pair's_order": {"agree": 0, "disagree": 0, "too_close_to_tell": 1}, "mean_difference": 0.1, "mean_absolute_difference_as_percent_of_the_mean_size": 0.5, "mean_absolute_difference_in_changes_between_members_as_percent_of_their_mean_size": 66.7}}}]}